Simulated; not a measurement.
{"formula": "AgHg3Cl8", "space_group": "P-1", "property": "band gap", "method": {"name": "HSE06, without phonons or spin–orbit coupling, but for the values that name the coupling", "program": "dft", "known_error": "We have no test on such magnets, and in our tests on 44 magnetic insulators of 3d metals HSE06 missed the measured gap by 0.7 eV on average."}, "notes": ["Whether the gap is direct is judged in the zone of the magnetic cell, which is twice as large as the crystal's primitive cell and folds its bands.", "That is with the moments along c, and is only an estimate, since a magnet's band edges may be other states in the two methods.", "The remaining notes are on the crystal's structure and ground state.", "r²SCAN+rVV10 can choose the wrong magnetic order, or give one to a crystal that really has none."], "values": {"band_gap_eV": 1.64, "gap_type": "indirect", "least_direct_gap_eV": 1.69, "band_gap_with_spin_orbit_eV": 1.63, "sizes_of_the_largest_moments_within_atomic_spheres_μB": {"Ag": 0.41, "Cl": 0.12}}, "structure": {"cell": {"a": 7.09, "b": 7.588, "c": 7.389, "alpha": 119.84, "beta": 109.33, "gamma": 95.06}, "sites": [["Ag", "1a", 0, 0, 0], ["Hg", "1c", 0, 0.5, 0], ["Hg", "1f", 0.5, 0, 0.5], ["Hg", "1h", 0.5, 0.5, 0.5], ["Cl", "2i", 0.2434, 0.785, -0.0073], ["Cl", "2i", 0.2337, 0.2498, -0.0152], ["Cl", "2i", 0.2297, 0.7737, 0.4856], ["Cl", "2i", 0.2542, 0.2894, 0.5213]], "relaxed_in": "r²SCAN+rVV10", "starting_structure": "a calculated one from the Alexandria database"}, "ground_state": {"method": "r²SCAN+rVV10", "program": "dft", "energy_above_hull_meV_per_atom": 18, "band_gap_eV": 0.67, "band_gap_with_spin_orbit_eV": 0.66, "magnetic_order": "antiferromagnetic"}, "notes_on_the_results": {"notes": ["The gap with spin–orbit coupling is HSE06's, less the 0.01 eV that the coupling takes from the gap in r²SCAN+rVV10 on this structure."]}, "run_times": {"this_property": ["HSE06 single point with band energies (24 atoms, 12 k-points, bands at 9 k-points, spin-polarised): 2.4 min on 32 vCPUs (Intel Xeon)."]}}